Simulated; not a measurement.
{"formula": "Sc2AgAu2", "space_group": "P4/mbm", "property": "optical response and colour of a metal", "method": {"name": "r²SCAN", "program": "dft", "known_error": "In our tests on 21 metals, its reflectance near 633 nm missed the measured one by 4 percentage points in the median, but by 19 to 28 in copper, TiN and AuAl₂, and in an earlier test by 38 in VN."}, "notes": ["The spectrum is that of independent particles, without local fields or spin–orbit coupling. The free electrons' damping isn't calculated, but taken as 0.1 eV. The transitions between bands are smeared by 0.1 eV, and their lifetimes, which would smooth peaks and dips, are left out.", "A reflectance is a flat surface's at normal incidence, and the colour is that of its mirror reflection in daylight. They and ε are means over polarisations. The film is free-standing and has that mean ε, and the sunlight is AM1.5G. The sphere is far smaller than the wavelength, and a value for a range is a mean over photon energy.", "r²SCAN puts the filled d bands of Ag and Au too high, so any transitions from them begin too low, in a true metal by some tenths of an eV.", "The lowest plasmon is taken as the first energy at which ε₁ rises through zero with an ε₂ under 2, or under 5 if that zero is sharp. The strongest peak of energy loss can lie far higher."], "values": {"unscreened_plasma_energy_of_free_electrons_eV": 4.11, "least_unscreened_plasma_energy_over_polarisations_eV": 3.76, "polarisation_of_plasmon_and_onset": "along c", "lowest_plasmon_eV": 4.88, "interband_onset_eV": null, "width_of_clear_window_above_plasmon_eV": 0.0, "reflectance_percent": {"450 nm": 48, "550 nm": 50, "633 nm": 55, "650 nm": 57}, "permittivity_at_633_nm": {"ε1": -4.6, "ε2": 12}, "interband_ε2": {"0.5 eV": 87, "0.75 eV": 42, "1 eV": 23, "1.25 eV": 21, "1.5 eV": 18, "2 eV": 11, "3 eV": 8.1, "5 eV": 8.0}, "plasmonic_quality_−ε1/ε2_at_633_nm": 0.38, "colour_CIELAB": {"L*": 76, "a*": 2, "b*": 2, "C*": 3}, "sunlight_absorbed_by_an_opaque_piece_percent": 40, "daylight_through_a_10_nm_film_percent": 35, "width_of_hyperbolic_range_eV": 0.0, "absorption_of_a_small_sphere_in_water_um2_per_um3": {"400 to 700 nm": 25, "700 to 1350 nm": 6.4}, "mean_interband_ε2_from_800_to_2500_nm": 33}, "structure": {"cell": {"a": 7.608, "c": 3.405}, "sites": [["Sc", "4g", 0.1648, 0.6648, 0], ["Ag", "2b", 0, 0, 0.5], ["Au", "4h", 0.3661, 0.8661, 0.5]], "relaxed_in": "r²SCAN", "starting_structure": "a calculated one from the Alexandria database"}, "ground_state": {"method": "r²SCAN", "program": "dft", "energy_above_hull_meV_per_atom": 47, "magnetic_order": "none"}, "notes_on_the_results": {"notes": ["The free electrons' plasma energy is 4.11 eV (3.8 across c and 4.7 along c). The plasmon is given for light polarised along c, where the crystal conducts best. That polarisation's ε₁ first rises through zero at 3.64 eV, but with an ε₂ of 5.5 that is too damped to count as a plasmon. The lowest zero that is sharp, or has little loss, is the plasmon at 4.88 eV. By axis, the lowest plasmons are: none under 8 eV (a zero at 3.37 eV is too damped) across c and 4.88 eV (a zero at 3.64 eV is too damped) along c.", "Up to 8 eV, the mean ε₂ of the transitions between bands has local peaks of 7.5 at 4.4 eV and 10 at 5.2 eV. For light polarised along c, the ε₂ of the transitions between bands is already over 1 at 0.3 eV, the lowest energy that is looked at, so no onset is given. It is over 1 at the plasmon, so no clear window, in which it would stay under 1, opens there.", "Between 0.5 and 5 eV, a small sphere of it in water absorbs with its most prominent peak at 4.64 eV, where its cross-section for each volume is 56 μm² per μm³ and ε is −1.8 + 5.1i for the polarisation that absorbs most. The sphere's plasmon needs ε₁ near −3.5 and a small ε₂.", "From 4.19 eV to 4.88 eV, ε₁ is negative for one polarisation and positive for another, and that is the widest of several such stretches. But to count as hyperbolic it has to be larger in size than ε₂ in both, and no such range is 0.05 eV wide. Within that stretch it comes nearest at 4.62 eV, where ε is 2.5 + 6.9i across c and −1.9 + 5.2i along c."]}, "run_times": {"this_property": ["r²SCAN single point with independent-particle optics (10 atoms, 288 k-points, 144-point k-mesh for the optics, 159 bands, k·p interpolation between the k-points): 91 s on 4 vCPUs (AMD EPYC)."]}}